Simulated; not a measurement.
{"subject": "Diffusion of one W adatom on two layers of pseudomorphic Nb on Ta(110)", "series": ["Adatoms on two layers of pseudomorphic Nb on Ta(110), in which the adatom changes", "W adatoms on Ta(110), with a pseudomorphic cap beneath them, in which the cap changes"], "substrate": "The cell has Nb₃₂Ta₄₈ and one adatom, in 11.41 × 11.41 Å at 109°, and is 24.8 Å high. It was cut from the bcc crystal (a = 3.294 Å in r²SCAN+rVV10), with close-packed rows along x, and its lowest 32 atoms are held. The added element's arrangement is a chosen model, begun on the sites that continue the metal's own stacking, and wasn't compared with others, such as mixed, clustered or misfitted ones. The clean slab was relaxed in each semilocal method, also from one random shake, which found nothing lower by over 0.02 eV. No other reconstruction was tried, whatever the real face does.", "method": {"r²SCAN+rVV10": "Plane-wave PAW in the DFT code, with a cutoff of 450 eV (the middle of a smooth one), 3 × 3 k-points centred on Γ, Gaussian smearing of 0.15 eV extrapolated to zero, and a dipole correction. Sites and saddles were run without spin, unless a test of each found a lower magnetic state. Each site and saddle is converged to 0.03 eV/Å on DFT's own forces, and each saddle's DFT curvature along its path is negative or nearly zero, unless a doubt says otherwise. Forces had an SCF tolerance of 1e-6 eV an atom, which is looser than the default. Each energy had the default, and the program's search for lower electronic states.", "PBEsol": "Converged in the same way at its own lattice constant (-0.4%), with a cutoff of 420 eV. Its points began at r²SCAN+rVV10's, and it had no search of its own for other sites or paths.", "RPBE": "Converged in the same way at its own lattice constant (+1.4%), with a cutoff of 420 eV. Its points began at r²SCAN+rVV10's, and it had no search of its own for other sites or paths.", "search": "The learned potential PET-MAD-S v1.6.0 and then PET-OMAD-S v1.0.0, corrected to this case's 13 r²SCAN+rVV10 points, proposed the structures. From 6 unlike places it found 1 site and traced 2 paths between sites, and 1 exchange with one surface atom, of which DFT followed the lowest if it came within about 0.6 eV of the hops. Every energy here is DFT's, but which sites a saddle joins, and the stability of each point in other directions, rest on that corrected potential. An exchange that DFT didn't follow can still end far below the adatom's lowest site.", "left_out": "The energies have no zero-point or thermal part, and no spin–orbit coupling. The cell is neutral, and the surface has no defects but those named."}, "known_errors": ["No measurement on a strained, capped, alloyed or partly covered metal was compared. Against 87 measured barriers on flat faces, mostly of metals, r²SCAN+rVV10's median error is 26% (0.08 eV), more often too high than too low, which misses our mark of 20%. Between cases that share an adatom or a substrate and differ by over 0.1 eV, it has the right order in 169 of 186 pairs, with a mean error of 47% of the mean difference. The measurements have errors too, and those of different laboratories sometimes differ severalfold. On the 67 that all three have, the median errors are 25% in r²SCAN+rVV10, 26% in PBEsol and 19% in RPBE.", "Against 26 measured adsorption energies of metal atoms, nearly all on metals, r²SCAN+rVV10's median error is 26% (0.53 eV; always guessing the measured median gives 15%), and it binds too strongly in 21. That misses our mark of 10%.", "A harder search from other starts, begun on another potential, was made for 24 random cases of this sort. It changed none of 31 barriers by over 0.03 eV, and 2 more had a value in only one of the searches. Rearranged structures are only met by chance, and it met one over 0.1 eV below the usual search's lowest in 1 of those cases. In one its lowest site was 1.6 eV (20%) higher.", "In 15 random cases on flat metals, two more layers with a finer k-mesh and more vacuum changed barriers by a mean of 0.01 eV (2% of their mean size) and at most 0.03 eV, and adsorption energies by a mean of 0.04 eV (1% or less of their mean size) and at most 0.14 eV. In 1 case the larger cell gave no barrier. In one more the two cells' lowest sites were unlike structures, 2.8 eV apart.", "In 11 random cases on flat metals, a wider cell changed barriers by a mean of 0.01 eV (3% of their mean size) and at most 0.07 eV, and adsorption energies by a mean of 0.04 eV (1% of their mean size) and at most 0.11 eV. In one more the two cells' lowest sites were unlike structures, 1.1 eV apart."], "meanings": "An adsorption energy is from the clean slab and the free atom, and is negative where the atom binds. A barrier for hopping is the highest saddle on the lowest route that was found from the adatom's lowest site to a copy of it, less that site's energy. A structure counts as rearranged, and not as a site, if an atom of the slab has left its place, or if the adatom lies over 2 Å below where it would touch the slab from above (by covalent radii).", "energies_eV": {"barrier for hopping, in the easiest direction": {"r²SCAN+rVV10": 0.514, "PBEsol": 0.54, "RPBE": 0.488}, "adsorption energy": {"r²SCAN+rVV10": -5.865, "PBEsol": -6.743, "RPBE": -5.532}}, "agreement_between_methods": ["The barrier for hopping spans 0.052 eV among these 3 methods, or 10% of their mean size.", "The adsorption energy spans 1.211 eV among these 3 methods, or 20% of their mean size.", "They agree on the sign of each energy that more than one of them gives."], "rates_per_second": {"about": "At 25, 100, 250 and 400 °C, for crossing one copy of that saddle from the site that its barrier counts from, by transition-state theory with no tunnelling or recrossing. Every method takes r²SCAN+rVV10's prefactors, which treat the adatom alone, on a held slab, as a quantum harmonic oscillator. The prefactors haven't been checked against measurements, and an error of 0.1 eV in a barrier changes a rate 49-fold at 25 °C and 5.6-fold at 400 °C.", "hopping, in the easiest direction": {"prefactor": "1.5e12, 1.5e12, 1.5e12, 1.5e12 (from vibrations of 1.5, 2.9 and 4.8 THz at the site, and 2.8 and 4.9 THz across the saddle)", "r²SCAN+rVV10": "3.2e3, 1.8e5, 1.7e7, 2.2e8", "PBEsol": "1.1e3, 7.8e4, 9.7e6, 1.4e8", "RPBE": "8.7e3, 3.9e5, 3.1e7, 3.4e8", "fastest_over_slowest": "7.6, 5, 3.2, 2.5"}}, "routes_in_r²SCAN+rVV10": {"barrier for hopping, in the easiest direction": "Routes of this height span the whole plane. On the corrected potential one of them has 1 move, of 2.9 Å, and advances by (2.9, 0.0) Å."}, "sites_and_saddles_in_r²SCAN+rVV10": {"lowest site": {"place": "a long bridge (the lattice's own site)", "nearest_neighbours_A": "2 Nb at 2.44, 2 Nb at 2.80", "height_over_the_clean_slab's_outermost_atom_A": 1.62, "most_displaced_atom_of_the_slab": "Nb, by 0.13 Å", "adatom's_Bader_charge_e": -0.65, "adatom's_Hirshfeld_moment_muB": 0.0, "change_in_the_work_function_eV": -0.26, "atoms_around_the_adatom_A": "W 0.00 0.00 0.00; Nb 1.00 1.41 -1.71; Nb -1.00 -1.41 -1.72; Nb 1.93 -1.36 -1.50; Nb -1.93 1.36 -1.50; Nb 0.00 0.00 -3.94"}, "saddle of the hop": {"energy_over_the_lowest_site_eV": 0.514, "place": "a short bridge", "nearest_neighbours_A": "2 Nb at 2.39", "height_over_the_clean_slab's_outermost_atom_A": 1.74, "most_displaced_atom_of_the_slab": "Nb, by 0.19 Å", "adatom's_Bader_charge_e": -0.58, "adatom's_Hirshfeld_moment_muB": 0.0, "change_in_the_work_function_eV": -0.26, "adatom's_rough_share_of_the_motion_along_the_path": 0.89, "atoms_around_the_adatom_A": "W 0.00 0.00 0.00; Nb -0.56 1.45 -1.81; Nb 0.56 -1.45 -1.82; Nb -2.28 -1.24 -1.63; Nb 2.27 1.25 -1.63; Nb 3.45 -1.40 -1.71; Nb -3.45 1.41 -1.71"}}, "clean_surface": {"work_function_eV": {"r²SCAN+rVV10": 4.66, "PBEsol": 4.59, "RPBE": 4.33}, "top_layer's_d_band_centre_from_the_Fermi_level_eV": {"r²SCAN+rVV10": {"Nb": 0.97}}}, "free_atom": {"moment_muB": {"r²SCAN+rVV10": 6.0, "PBEsol": 6.0, "RPBE": 6.0}, "note": "Each is that method's lowest state, while the real atom has 4 unpaired electrons (by ASE's table)."}, "run_times": ["r²SCAN+rVV10 relaxation of a bulk metal in the DFT code (1 atoms): 12 s on 8 vCPUs (AMD EPYC).", "r²SCAN+rVV10 relaxation of a clean slab (80 atoms): 1,027 s on 16 vCPUs (AMD EPYC).", "search for sites and paths on the learned potential PET-MAD-S v1.6.0 (81 atoms): 180 s on 8 vCPUs (AMD EPYC).", "r²SCAN+rVV10 single points that steer the search in the DFT code, 3 runs (81 atoms): 114 to 1,096 s each on 16 vCPUs (AMD EPYC, Intel Xeon 6975P-C).", "search for sites and paths on the learned potential PET-OMAD-S v1.0.0, corrected to the DFT points so far, 2 runs (81 atoms): 172 to 198 s each on 8 vCPUs (AMD EPYC).", "r²SCAN+rVV10 points that settle a minimum, and its search for lower states, in the DFT code (81 atoms): 2,107 s on 16 vCPUs (Intel Xeon).", "r²SCAN+rVV10 points that settle a saddle, and its search for lower states, in the DFT code (81 atoms): 1,839 s on 16 vCPUs (AMD EPYC).", "r²SCAN+rVV10 single point of a clean slab, with the search for lower states, in the DFT code (80 atoms): 1,069 s on 16 vCPUs (AMD EPYC 9R45).", "r²SCAN+rVV10 states of a free atom in the DFT code (1 atoms): 31 s on 8 vCPUs (AMD EPYC).", "r²SCAN+rVV10 single points for the adatom's vibrations in the DFT code, 2 runs (81 atoms): 415 to 1,076 s each on 16 vCPUs (AMD EPYC, Intel Xeon Platinum 8488C).", "PBEsol relaxation of a bulk metal in the DFT code (1 atoms): 8 s on 8 vCPUs (AMD EPYC).", "PBEsol relaxation of a clean slab, 2 runs (80 atoms): 47 to 523 s each on 16 vCPUs (AMD EPYC).", "PBEsol single point of a clean slab, with the search for lower states, in the DFT code (80 atoms): 716 s on 16 vCPUs (AMD EPYC).", "PBEsol states of a free atom in the DFT code (1 atoms): 13 s on 8 vCPUs (AMD EPYC).", "PBEsol points that settle a minimum, and its search for lower states, in the DFT code (81 atoms): 793 s on 16 vCPUs (AMD EPYC).", "PBEsol points that settle a saddle, and its search for lower states, in the DFT code (81 atoms): 685 s on 16 vCPUs (AMD EPYC).", "RPBE relaxation of a bulk metal in the DFT code (1 atoms): 9 s on 8 vCPUs (AMD EPYC).", "RPBE relaxation of a clean slab, 2 runs (80 atoms): 53 to 563 s each on 16 vCPUs (AMD EPYC).", "RPBE single point of a clean slab, with the search for lower states, in the DFT code (80 atoms): 1,137 s on 16 vCPUs (AMD EPYC).", "RPBE states of a free atom in the DFT code (1 atoms): 13 s on 8 vCPUs (AMD EPYC).", "RPBE points that settle a minimum, and its search for lower states, in the DFT code (81 atoms): 702 s on 16 vCPUs (AMD EPYC).", "RPBE points that settle a saddle, and its search for lower states, in the DFT code (81 atoms): 2,508 s on 16 vCPUs (Intel Xeon)."]}